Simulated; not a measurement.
{"formula": "W2MoS6", "space_group": "P-6m2", "property": "electric field gradients and quadrupole couplings", "method": {"name": "r²SCAN+rVV10", "program": "dft", "known_error": "In our tests on 74 crystals, 83 quadrupole couplings of various elements lay typically 10% from the measured ones, and within 25% four times in five, though small ones can be far off."}, "notes": ["The gradients are for atoms at rest. Vzz is the tensor's principal value of largest size. A coupling is the size of eQVzz/h, for the isotope's tabulated quadrupole moment Q (Stone, IAEA, INDC(NDS)-0833, 2021). A site's number counts its element's sites in the structure's order.", "Spin–orbit coupling is left out, which can move the gradients at and beside W. In our tests it moved some heavy elements' by next to nothing, and Bi's in Bi₂Se₃ by over half.", "We haven't compared a gradient at W with measurement, so the known error doesn't cover it."], "caution": "The crystal's structure or ground state is in some doubt; see the notes after the results.", "values": {"sites": {"W": {"Vzz_1e21_V_per_m2": -17.5, "asymmetry": 0.0}, "Mo": {"Vzz_1e21_V_per_m2": -7.79, "asymmetry": 0.0, "isotope": "95Mo", "quadrupole_coupling_size_MHz": 4.14, "highest_NQR_line_MHz": 1.24}, "S1": {"Vzz_1e21_V_per_m2": -5.51, "asymmetry": 0.0, "Vzz_axis": "along c", "isotope": "33S", "quadrupole_coupling_size_MHz": 9.25, "highest_NQR_line_MHz": 4.62}, "S2": {"Vzz_1e21_V_per_m2": -4.68, "asymmetry": 0.0, "Vzz_axis": "along c", "isotope": "33S", "quadrupole_coupling_size_MHz": 7.85, "highest_NQR_line_MHz": 3.92}, "S3": {"Vzz_1e21_V_per_m2": -4.85, "asymmetry": 0.0, "Vzz_axis": "along c", "isotope": "33S", "quadrupole_coupling_size_MHz": 8.14, "highest_NQR_line_MHz": 4.07}}}, "structure": {"cell": {"a": 3.17, "c": 19.291}, "sites": [["W", "2g", 0, 0, 0.3231], ["Mo", "1c", "1/3", "2/3", 0], ["S", "2g", 0, 0, 0.0807], ["S", "2h", "1/3", "2/3", 0.2421], ["S", "2h", "1/3", "2/3", 0.4041]], "relaxed_in": "r²SCAN+rVV10", "starting_structure": "a calculated one from the Alexandria database"}, "ground_state": {"method": "r²SCAN+rVV10", "program": "dft", "energy_above_hull_meV_per_atom": 8, "magnetic_order": "none"}, "notes_on_the_results": {"notes": ["By Löwdin's projections, S1's p orbital along the axis of Vzz holds 1.55 electrons, and the two across it 1.38 each on average; S2's p orbital along the axis of Vzz holds 1.55 electrons, and the two across it 1.40 each on average; S3's p orbital along the axis of Vzz holds 1.56 electrons, and the two across it 1.40 each on average. These counts move charge from anions to cations, so they compare only between sites with like neighbours, and to about 0.03 electron. In our tests an imbalance of under 0.2 electron followed the gradient poorly.", "The remaining notes are on the crystal's structure and ground state.", "At its size, the gap in r²SCAN+rVV10 is typically 20 to 40% too narrow, by our tests, and can be under half the real one."]}, "run_times": {"this_property": ["r²SCAN+rVV10 single point with electric field gradients (9 atoms, 288 k-points): 16 s on 4 vCPUs (AMD EPYC).", "r²SCAN+rVV10 single point (9 atoms, 288 k-points): 18 s on 4 vCPUs (AMD EPYC).", "Together these used 2.3 vCPU-minutes."]}}